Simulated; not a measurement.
{"formula": "NaBa3Eu3Si6O20", "space_group": "Ama2", "property": "magnetic ground state among collinear orders", "method": {"name": "r²SCAN", "program": "dft", "known_error": "On compounds whose moments are Eu's in our tests, it told rightly whether a magnet has a net moment or is an antiferromagnet in 40 of 65, gave a net moment to 25 of the 51 antiferromagnets, and gave moments to all 6 that have no magnetic order. Its competing phases and elements may have used any of our builds. Put on one zero, their energies agreed within 0.13 meV per atom in nine of ten, but about one magnetic run in fifty ended in another state."}, "notes": ["The moments are spins alone, and a site's is that within a sphere whose radius is about 0.4 of its atom's shortest bond.", "A label such as Eu1 counts that element's sites, in the structure's order.", "r²SCAN puts Eu's filled 4f levels too high, which narrows the gap of a compound of divalent Eu or closes it, and its volume can be 5% too small. It also binds trivalent Eu too weakly, by about 0.6 eV for each Eu atom beyond its usual error, in our test against measurement.", "Beside the open 4f shell of trivalent Ce, Eu or Yb, the gap in r²SCAN usually opens at the 4f levels, and was 4 to 8 times too narrow in our tests on five oxides."], "caution": "Some of these results are doubtful; see the notes after them.", "values": {"magnetic_order": "ferromagnetic", "kind_of_order_is_decided_in_this_method": false, "net_moment_μB_per_formula_unit": 18.0, "magnetisation_T": 0.43, "site_moments_μB": {"Eu1": 5.95, "Eu2": 5.94, "O8": -0.03, "O10": -0.04}, "list_of_orders": [{"order": "parallel spins", "energy_meV_per_magnetic_atom": 0}, {"order": "spins opposed in none of the Eu1–Eu2 pairs at 3.85 Å, none of the Eu2–Eu2 pairs at 6.44 Å, all at 7.30 Å and none of the Eu1–Eu1 pairs at 7.39 Å", "energy_meV_per_magnetic_atom": 0.0}, {"order": "spins opposed in none of the Eu1–Eu2 pairs at 3.85 Å, all of the Eu2–Eu2 pairs at 6.44 Å, none at 7.30 Å and all of the Eu1–Eu1 pairs at 7.39 Å", "energy_meV_per_magnetic_atom": 0.2}, {"order": "spins opposed in all of the Eu1–Eu2 pairs at 3.85 Å, none of the Eu2–Eu2 pairs at 6.44 Å, half at 7.30 Å and none of the Eu1–Eu1 pairs at 7.39 Å", "energy_meV_per_magnetic_atom": 1.0}]}, "structure": {"cell": {"a": 14.785, "b": 23.981, "c": 5.559}, "sites": [["Na", "4b", 0.25, 0.1121, -0.0034], ["Ba", "4b", 0.25, 0.4186, 0.073], ["Ba", "8c", 0.1133, 0.2564, 0.0696], ["Eu", "4a", 0, 0, 0.6482], ["Eu", "8c", 0.0321, 0.3894, 0.6422], ["Si", "4b", 0.25, 0.1891, 0.5465], ["Si", "4b", 0.25, 0.3194, 0.6042], ["Si", "8c", 0.057, 0.151, 0.6033], ["Si", "8c", 0.1401, 0.5007, 0.5855], ["O", "4b", 0.25, 0.0147, 0.0831], ["O", "4b", 0.25, 0.19, 0.2617], ["O", "4b", 0.25, 0.251, 0.6766], ["O", "4b", 0.25, 0.3235, 0.3161], ["O", "8c", 0.0018, 0.1728, 0.8363], ["O", "8c", 0.0318, 0.1891, 0.3714], ["O", "8c", 0.0327, 0.0887, 0.5161], ["O", "8c", 0.0863, 0.0557, 0], ["O", "8c", 0.1106, 0.4741, 0.8412], ["O", "8c", 0.1164, 0.4528, 0.3842], ["O", "8c", 0.1625, 0.3445, 0.745], ["O", "8c", 0.1651, 0.157, 0.6752]], "relaxed_in": "r²SCAN", "starting_structure": "a measured one from the Crystallography Open Database"}, "ground_state": {"method": "r²SCAN", "program": "dft", "energy_above_hull_meV_per_atom": 0}, "notes_on_the_results": {"notes": ["By their coarse meshes of k-points, the list's energies can be several meV off.", "Its Eu has a moment of about 6 μB, which marks it as trivalent, or nearly so. The real trivalent ion has no moment in its ground state, since its orbital moment, which is left out here, cancels its spin. r²SCAN also puts its one empty majority-spin 4f level at or just above the Fermi level, which closes any real gap or makes it far too narrow.", "The magnetic order is undecided, since the lowest states are too close to rank with confidence. One of them has opposed spins and no net moment, and the values are for another.", "This is the lowest state found from 23 collinear starts. The list's distances and energies, per Eu, are from rougher runs with fewer k-points, on the structure relaxed from parallel spins. With the full k-points, and relaxed only where that promised a gain, the best other state lies within 0.1 meV per Eu of it. In the rougher runs, an opposed order at +1.2 meV per Eu has a gap in r²SCAN that is 0.07 eV wider than parallel spins'. The list leaves out further states, from +0.3 up."]}}